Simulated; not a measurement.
{"formula": "CoSbAs", "space_group": "Pmn2_1", "property": "Bader charges", "method": {"name": "r²SCAN, with Bader's analysis of the density", "program": "our DFT code", "known_error": "In our tests on over 100 crystals, our DFT code's and VASP's mean charges of an element differed by 0.01 e in the median, and by about 0.3 e at most, in perchlorates, where our DFT code's match a calculation with all the electrons."}, "notes": ["A Bader charge is not an oxidation state: in a salt it's usually smaller, and in an alloy it also counts how the atoms share the space.", "Our own script averages the atoms' charges, and gives any maximum of the density on a bond between two like atoms of a non-metal or metalloid to those atoms.", "Electrons between the atoms, as in an electride, count as an atom's unless the density has a maximum there.", "The values leave out spin–orbit coupling.", "The remaining notes are on the crystal's structure and ground state.", "r²SCAN puts the magnetic metals Cr, Fe and Co too low in energy beside many of their compounds, so one that has been made can seem unstable, most of all where that element is among its competing phases."], "structure": {"cell": {"a": 3.266, "b": 5.307, "c": 6.129}, "sites": [["Co", "2a", 0, 0.2246, 0], ["Sb", "2a", 0, 0.4382, 0.3675], ["As", "2a", 0, 0.0484, 0.6437]], "relaxed_in": "r²SCAN", "starting_structure": "a calculated one from the Alexandria database"}, "values": {"mean_charges_e": {"Co": -0.01, "Sb": 0.24, "As": -0.23}, "mean_basin_volumes_Å3": {"Co": 12.1, "Sb": 21.8, "As": 19.2}}, "ground_state": {"method": "r²SCAN", "program": "our DFT code", "energy_above_hull_meV_per_atom": 63, "magnetic_order": "none"}, "notes_on_the_results": {"notes": ["The remaining notes are on the crystal's structure and ground state.", "The crystal lies 63 meV per atom above another structure of this formula, one built by analogy with a form of RhSbAs, in space group P2_1/c."]}, "run_times": {"this_property": ["Our DFT code, r²SCAN single point with Bader charges (6 atoms, 792 k-points): 67 s on 4 vCPUs (Intel Xeon)."]}}